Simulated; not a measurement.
{"formula": "Rh6Zn5Ge", "space_group": "Cmmm", "property": "orbital make-up of the electronic states", "method": {"name": "r²SCAN, with Löwdin's projections of the states", "program": "our DFT code", "known_error": "In our tests on 61 crystals, our DFT code and VASP agreed within 0.05 eV on a centre and 1 point on a share nine times in ten, but another choice of orbitals often changes a share by 10 to 60% of itself, and typically moves a centre by 0.1 eV, or by 0.3 for an early metal's d and 0.7 for a metal's p."}, "notes": ["Our DFT code projects the states on free atoms' orbitals, made orthogonal by Löwdin's method, and our own script averages over energy, so counts and shares are approximate.", "A shell's centre is the mean energy of the middle 80% of its filled states, over all its element's atoms, and its marks are the means around their 10% and 90% points. Its count includes its share of the bonds, so a formally empty shell has one too.", "In our tests against measurement (in arXiv:1505.05245 and arXiv:2007.11150), r²SCAN put the d states of Zn and Cd 1.6 to 3.2 eV too high.", "Energies are from the Fermi level, and states are counted down to −12 eV, or −17 for Zn 3d, Ge 4s and Ge 4p. A shell may have gaps between its marks, so its centre is a mean and needn't be a level. Weight in a distant band can pull a mark far out, and the centre too.", "Densities of states are of both spins, and are converged to about 5%, except beside narrow peaks and in dips. Those at the Fermi level are averaged over about 0.1 eV, so beside a steep edge they take in its tail.", "The rest of the states lies in shells that aren't named, such as most elements' outer s, or in no orbital, as between the atoms. Most metals' empty p shells aren't projected on, so their neighbours' counts and shares take in part of that weight."], "structure": {"cell": {"a": 4.224, "b": 12.67, "c": 5.971}, "sites": [["Rh", "4k", 0, 0, 0.2581], ["Rh", "8n", 0, 0.3374, 0.2521], ["Zn", "2b", 0.5, 0, 0], ["Zn", "4i", 0, 0.1674, 0], ["Zn", "4j", 0, 0.1727, 0.5], ["Ge", "2c", 0.5, 0, 0.5]], "relaxed_in": "r²SCAN", "starting_structure": "a calculated one from the Alexandria database"}, "values": {"filled_shells": {"Rh 4d": {"electrons_per_atom": 8.7, "centre_eV": -2.22, "lower_mark_eV": -5.0, "upper_mark_eV": -0.7}, "Zn 3d": {"electrons_per_atom": 10.0, "centre_eV": -6.89, "lower_mark_eV": -7.3, "upper_mark_eV": -5.9}, "Ge 4s": {"electrons_per_atom": 1.4, "centre_eV": -9.7, "lower_mark_eV": -10.7, "upper_mark_eV": -4.5}, "Ge 4p": {"electrons_per_atom": 2.9, "centre_eV": -4.47, "lower_mark_eV": -7.1, "upper_mark_eV": -1.5}}, "states_at_the_fermi_level_per_eV_per_atom": 0.33, "mean_states_per_eV_per_atom_in_ranges_from_the_fermi_level": {"−1.5 to 0 eV": 1.12, "−0.3 to 0 eV": 0.38, "0 to 0.3 eV": 0.31, "0 to 1.5 eV": 0.24}, "shares_at_the_fermi_level_percent": {"Rh 4d": 75, "Ge 4p": 4, "Zn 3d": 2, "Ge 4s": 1, "the rest": 19}, "states_at_the_fermi_level_per_eV_per_atom_of_its_element": {"Rh 4d": 0.49, "Zn 3d": 0.016, "Ge 4s": 0.033, "Ge 4p": 0.15}}, "ground_state": {"method": "r²SCAN", "program": "our DFT code", "energy_above_hull_meV_per_atom": 0, "magnetic_order": "none"}, "notes_on_the_results": {"notes": ["Within 1.5 eV of the Fermi level the density of states, per eV and atom and averaged over about 0.1 eV, is highest (1.75) at −0.85 eV. It stays above half of that from −2.33 to −0.48 eV, which reaches beyond those 1.5 eV. Within 1.5 eV of the Fermi level it is lowest (0.14) at +0.75 eV."]}, "run_times": {"this_property": ["Our DFT code, r²SCAN single point with density of states (12 atoms, 486 k-points, 2,816-point k-mesh for the density of states): 49 s on 16 vCPUs (AMD EPYC)."]}}